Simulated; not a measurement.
{"formula": "CdSe6Br2", "space_group": "C2/m", "property": "spin–orbit splittings at the band edges", "method": {"name": "r²SCAN with spin–orbit coupling", "program": "dft", "known_error": "In our tests on 11 semiconductors with no atom heavier than tellurium, r²SCAN's split-off energies were typically 5% under the measured ones (in Carrier and Wei, arXiv:cond-mat/0403409), while its gaps are usually too narrow, and its spin splittings have had only one test against measurement (Sakano et al., arXiv:1205.3005)."}, "notes": ["The bands, and so the gap, were made self-consistent with spin–orbit coupling, with no atom moved.", "The crystal has an inversion, which with time reversal keeps every level twofold, so no band's spins are split.", "Coordinates of k are in the reciprocal axes of the conventional cell.", "The remaining notes are on the crystal's structure and ground state.", "The gap in r²SCAN+rVV10 is typically 20 to 30% too narrow, by our tests."], "structure": {"cell": {"a": 9.142, "b": 13.301, "c": 4.133, "beta": 98.39}, "sites": [["Cd", "2a", 0, 0, 0], ["Se", "4i", 0.3074, 0, 0.1785], ["Se", "8j", 0.127, 0.3562, 0.1074], ["Br", "4h", 0, 0.1423, 0.5]], "relaxed_in": "r²SCAN+rVV10", "starting_structure": "a calculated one from the Alexandria database"}, "values": {"r²SCAN_gap_without_the_coupling_eV": 1.47, "r²SCAN_gap_with_the_coupling_eV": 1.45, "valence_top_at": "near k = (0.08, 1, −0.21)", "conduction_bottom_at": "near k = (0.73, 0, −0.18)", "valence_spin_splitting_meV": 0, "valence_spin_splitting_coefficient_α_eV_Å": 0, "conduction_spin_splitting_meV": 0, "conduction_spin_splitting_coefficient_α_eV_Å": 0}, "ground_state": {"method": "r²SCAN+rVV10", "program": "dft", "energy_above_hull_meV_per_atom": 41, "magnetic_order": "none"}, "notes_on_the_results": {"notes": ["Without the coupling, neither edge is a threefold level that lies clear of the other bands, so no split-off energy is given."]}, "run_times": {"this_property": ["r²SCAN single point, 2 runs (9 atoms): 12 s (45 k-points) and 31 s (160 k-points) on 4 vCPUs (Intel Xeon).", "r²SCAN single point with band energies (9 atoms, 45 k-points, bands at 110 k-points): 12 s on 16 vCPUs (Intel Xeon).", "r²SCAN single point with band energies, 2 runs (9 atoms, 45 k-points): 16 s (bands at 20 k-points) and 24 s (bands at 48 k-points) on 4 vCPUs (Intel Xeon).", "r²SCAN+SOC single point with band energies (9 atoms, 45 k-points, with a search for the band edges over many further k-points): 14 s on 16 vCPUs (Intel Xeon).", "Together these used 12 vCPU-minutes."]}}